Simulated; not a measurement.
{"formula": "K2Cr2TiTe6", "space_group": "C2/m", "property": "band gap", "method": {"name": "HSE06, without phonons or spin–orbit coupling", "program": "dft", "known_error": "In our tests on 44 magnetic insulators of 3d metals, HSE06 missed the measured gap, mostly an edge of absorption, by 0.7 eV on average, and was usually too wide."}, "notes": ["The least direct gap is taken within one spin.", "Spin–orbit coupling, which is left out, may narrow or close this gap.", "In our tests on 257 tellurides, it took 0.2 eV off the gap in the median, and up to 0.6.", "HSE06's band edges were sought on its k-mesh, at points where the ground state's bands lie at or near their edges, and where its own levels pointed to a narrower gap. So a place that symmetry doesn't fix is usually taken from those bands, and is only rough.", "HSE06 can open a false gap in a magnetic chalcogenide, pnictide or intermetallic compound of V, Cr, Fe, Co or Ni that is really a metal, or make a real gap far too wide: in one of our tests three times the measured one.", "HSE06 with spin–orbit coupling isn't set up here for magnets.", "Coordinates of k are in the reciprocal axes of the conventional cell.", "The remaining notes are on the crystal's structure and ground state.", "r²SCAN+rVV10 can give a metal moments that are too large, or that the real one lacks, and can choose the wrong order."], "caution": "The crystal's structure or ground state is in some doubt; see the notes after the results.", "values": {"band_gap_eV": 0.44, "gap_type": "indirect", "valence_top_at": "Γ", "conduction_bottom_at": "near k = (0.5, 0, −0.5)", "least_direct_gap_eV": 0.57, "least_direct_gap_at": "Γ", "band_gap_with_spin_orbit_eV": null}, "structure": {"cell": {"a": 6.908, "b": 11.961, "c": 8.552, "beta": 105.36}, "sites": [["K", "4g", 0, 0.1648, 0], ["Cr", "4h", 0, 0.332, 0.5], ["Ti", "2c", 0, 0, 0.5], ["Te", "4i", 0.2782, 0, 0.3132], ["Te", "8j", 0.2315, 0.1669, 0.687]], "relaxed_in": "r²SCAN+rVV10", "starting_structure": "a calculated one from the Alexandria database"}, "ground_state": {"method": "r²SCAN+rVV10", "program": "dft", "energy_above_hull_meV_per_atom": 17, "band_gap_eV": 0.0, "band_gap_with_spin_orbit_eV": 0.0, "magnetic_order": "ferromagnetic", "kind_of_order_is_decided_in_this_method": false}, "notes_on_the_results": {"notes": ["Both edges belong to the majority spin.", "The remaining notes are on the crystal's structure and ground state.", "The magnetic order is undecided, since the lowest states are too close to rank with confidence.", "The ground state's bands, in r²SCAN+rVV10, touch or overlap only slightly, and that functional can close a real gap."]}, "run_times": {"this_property": ["HSE06 single point with band energies, 2 runs (11 atoms, 48 k-points, spin-polarised): 1.9 min (bands at 4 k-points) and 2.3 min (bands at 5 k-points) on 16 vCPUs (Intel Xeon).", "HSE06 single point with band energies (11 atoms, 48 k-points, bands at 4 k-points, spin-polarised): 79 s on 32 vCPUs (Intel Xeon).", "PBEsol+U single point, 6 runs (11 atoms, 12 k-points, spin-polarised): 13 to 19 s each on 4 vCPUs (Intel Xeon), summing to 1.7 min.", "PBEsol+U search for the lowest filling of the orbitals (11 atoms, 12 k-points, spin-polarised, light settings): 10 min on 4 vCPUs (Intel Xeon).", "Together these used 2.6 vCPU-hours."]}}